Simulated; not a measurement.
{"formula": "RhCu", "space_group": "R-3m", "property": "orbital make-up of the electronic states", "method": {"name": "r²SCAN, with Löwdin's projections of the states", "program": "our DFT code", "known_error": "In our tests on 61 crystals, our DFT code and VASP agreed within 0.05 eV on a centre and 1 point on a share nine times in ten, but another choice of orbitals often changes a share by 10 to 60% of itself, and typically moves a centre by 0.1 eV, or by 0.3 for an early metal's d and 0.7 for a metal's p."}, "notes": ["Our DFT code projects the states on free atoms' orbitals, made orthogonal by Löwdin's method, and our own script averages over energy, so counts and shares are approximate.", "A shell's centre is the mean energy of the middle 80% of its filled states, over all its element's atoms, and its marks are the means around their 10% and 90% points. Its count includes its share of the bonds, so a formally empty shell has one too.", "Energies are from the Fermi level, and states are counted down to −12 eV. A shell may have gaps between its marks, so its centre is a mean and needn't be a level. Weight in a distant band can pull a mark far out, and the centre too.", "Densities of states are of both spins, and are converged to about 5%, except beside narrow peaks and in dips. Those at the Fermi level are averaged over about 0.1 eV, so beside a steep edge they take in its tail.", "The rest of the states lies in shells that aren't named, such as most elements' outer s, or in no orbital, as between the atoms. Most metals' empty p shells aren't projected on, so their neighbours' counts and shares take in part of that weight."], "caution": "The crystal's structure or ground state is in some doubt; see the notes after the results.", "values": {"filled_shells": {"Rh 4d": {"electrons_per_atom": 8.3, "centre_eV": -2.73, "lower_mark_eV": -5.2, "upper_mark_eV": -0.5}, "Cu 3d": {"electrons_per_atom": 9.7, "centre_eV": -2.66, "lower_mark_eV": -4.2, "upper_mark_eV": -1.2}}, "states_at_the_fermi_level_per_eV_per_atom": 1.13, "mean_states_per_eV_per_atom_in_ranges_from_the_fermi_level": {"−1.5 to 0 eV": 1.42, "−0.3 to 0 eV": 1.13, "0 to 0.3 eV": 0.94, "0 to 1.5 eV": 0.53}, "shares_at_the_fermi_level_percent": {"Rh 4d": 75, "Cu 3d": 17, "the rest": 8}, "states_at_the_fermi_level_per_eV_per_atom_of_its_element": {"Rh 4d": 1.71, "Cu 3d": 0.38}}, "structure": {"cell": {"a": 2.646, "c": 12.688}, "sites": [["Rh", "3a", 0, 0, 0], ["Cu", "3b", 0, 0, 0.5]], "relaxed_in": "r²SCAN", "starting_structure": "a calculated one from the Materials Project"}, "ground_state": {"method": "r²SCAN", "program": "our DFT code", "energy_above_hull_meV_per_atom": 62, "magnetic_order": "ferromagnetic", "kind_of_order_is_decided_in_this_method": false}, "notes_on_the_results": {"notes": ["Within 1.5 eV of the Fermi level the density of states, per eV and atom and averaged over about 0.1 eV, is highest (1.88) at the lower end of that range. Within 1.5 eV of the Fermi level it is lowest (0.35) at the upper end of that range.", "The remaining notes are on the crystal's structure and ground state.", "Another structure of this formula, one from Alexandria in space group P4/nmm, lies 27 meV per atom below the crystal.", "The magnetic order is undecided, since the lowest states are too close to rank with confidence. DFT often gives a metal weak moments that the real one lacks, so this one's may not be real.", "The ground state leaves out spin–orbit coupling, which is strong on Rh, and can change or remove the moments, and with them the order and any gap."]}, "run_times": {"this_property": ["Our DFT code, r²SCAN single point with density of states, 2 runs (2 atoms, 29×29×29 k-mesh for the density of states, spin-polarised): 23 s (16×16×16 k-mesh) and 25 s (24×24×24 k-mesh) on 16 vCPUs (Intel Xeon)."]}}